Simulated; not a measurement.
{"formula": "Rb3Ti2Cl9", "space_group": "Cmc2_1", "property": "surface energy and band edges", "of": {"face": "(0 1 0)", "termination": "half a plane of Rb2Cl2, with 2 Cl at 0.95 Å beneath it as cut"}, "method": {"name": "r²SCAN+U+rVV10 (U = 1.4 eV on Ti) on a slab", "program": "dft"}, "notes": ["The cut leaves half of one plane on each side, and a face that ends in a whole plane can have very different values.", "The cut breaks 16.3 Rb–Cl (3.50 to 3.85 Å) bonds per nm², for the two new faces together.", "In the slab, the orbitals that have a U started from the crystal's own filling. The free atoms were slightly shaken. The outer ions' other fillings weren't searched, and one may lie lower.", "The slab is bare and stoichiometric. A learned potential (PET-OMat) chose its cut and starting positions, from which r²SCAN+U+rVV10 relaxed it.", "The remaining notes are on the crystal's structure and ground state.", "In our tests on five chlorides and bromides, the gap in r²SCAN with a U was up to 1.5 eV too narrow.", "r²SCAN+U+rVV10 can choose the wrong magnetic order, or give one to a crystal that really has none.", "A U can give moments to a compound with one d electron that really has none, as it does the metal SrVO₃, and VO₂, whose ions really pair.", "With a U, an order of the d orbitals can distort a crystal far more than it really does."], "caution": "Some of these results are doubtful; see the notes after them.", "values": {"surface_energy_J_per_m2": null, "ionisation_energy_eV": null, "electron_affinity_eV": null}, "structure": {"cell": {"a": 6.972, "b": 12.233, "c": 17.652}, "sites": [["Rb", "4a", 0, 0.0071, 0], ["Rb", "4a", 0, 0.3246, 0.3247], ["Rb", "4a", 0, 0.3365, 0.6774], ["Ti", "4a", 0, 0.3373, 0.0951], ["Ti", "4a", 0, 0.3428, 0.9085], ["Cl", "4a", 0, 0.1707, 0.1634], ["Cl", "4a", 0, 0.1785, 0.838], ["Cl", "4a", 0, 0.4986, 0.0048], ["Cl", "8b", 0.2375, 0.2592, 0.0004], ["Cl", "8b", 0.245, 0.4253, 0.8386], ["Cl", "8b", 0.2481, 0.0867, 0.6632]], "relaxed_in": "r²SCAN+U+rVV10 (U = 1.4 eV on Ti)", "starting_structure": "a calculated one from the Materials Cloud three-dimensional crystals database, as copied in the data set Massive Atomic Diversity", "slab": {"atoms": 56, "thickness_A": 12.2, "surface_cell": {"a": 6.97, "b": 17.65, "gamma": 90.0}}}, "ground_state": {"method": "r²SCAN+U+rVV10", "program": "dft", "energy_above_hull_meV_per_atom": 0, "magnetic_order": "ferromagnetic", "kind_of_order_is_decided_in_this_method": false}, "notes_on_the_results": {"notes": ["The slab, or the cell that it's set against, may not have kept the crystal's state of spins and orbitals. So its figures are unreliable, and none is given as a value.", "The remaining notes are on the crystal's structure and ground state.", "The crystal's relaxation began in space group P6_3/mmc with 28 atoms in the primitive cell, and didn't keep that symmetry.", "The magnetic order is undecided, since the lowest states are too close to rank with confidence.", "The gap depends on the order: in r²SCAN+U+rVV10 and on the same k-points, another state, with opposed spins and no net moment, has a gap that is 0.05 eV wider."], "on_the_method": {"known_error": "None applies, since it gives no value."}}, "run_times": {"this_property": ["The learned potential PET-OMat, first guess at the structure, which DFT may not use (28 atoms): 8 s on 4 vCPUs (AMD EPYC).", "The learned potential PET-OMat, screening and relaxations of candidate slabs, 5 runs: from 69 s (at most 96 atoms, 1 face) to 5.3 min (at most 200 atoms, 2 faces) on 16 vCPUs (AMD EPYC), summing to 15 min.", "r²SCAN+U+rVV10 relaxation in a fixed cell, 10 runs (spin-polarised): from 89 s (28 atoms, 24 k-points, 5 steps) to 11 min (56 atoms, 3 k-points, cell with vacuum, 13 steps) on 16 vCPUs (AMD EPYC), summing to 68 min.", "r²SCAN+U+rVV10 single point, 17 runs (spin-polarised): from 21 s (28 atoms, 18 k-points) to 5.5 min (84 atoms, 9 k-points, cell with vacuum) on 16 vCPUs (AMD EPYC), summing to 31 min.", "r²SCAN+U+rVV10 single point with band energies, 3 runs (spin-polarised): from 16 s (28 atoms, 12 k-points, bands at 1 k-point) to 5.5 min (84 atoms, 10 k-points, bands at 11 k-points, cell with vacuum) on 16 vCPUs (AMD EPYC), summing to 9.8 min.", "HSE06 single point (28 atoms, 12 k-points, spin-polarised): 69 s on 32 vCPUs (AMD EPYC).", "HSE06 single point, with its SCF unconverged, 4 runs (56 atoms, spin-polarised, cell with vacuum): from 6.9 min (2 k-points) to 13 min (3 k-points) on 32 vCPUs (AMD EPYC), summing to 39 min.", "Together these used 54 vCPU-hours.", "These runs were for 5 cuts of its faces together."]}}